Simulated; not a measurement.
{"formula": "Nb7S12", "space_group": "C2/m", "property": "one free layer's structure and bands, and the energy to peel it off the crystal", "method": {"name": "r²SCAN+rVV10", "program": "dft", "known_error": "Layers with moments or a Hubbard U are all but untested against measurement, and in our tests of r²SCAN+rVV10 on others its exfoliation energies lay within the wide scatter of measurements for three crystals and 35% under the one measurement for a fourth, and of gapless layers only graphene has been compared, whose work function it put 0.3 eV too low."}, "notes": ["Those differ slightly, which adds to the error of any difference between the runs, and can by itself fail a check.", "The layer's values leave out spin–orbit coupling.", "The free layer keeps the order of spins that it has within the crystal, though the crystal as a whole is antiferromagnetic, and no other was tried.", "r²SCAN can give a metal moments that the real one lacks, so the layer's may be false, and so may the bands that it has with them.", "The shortest contact between the crystal's layers is S–S.", "The layer was relaxed with about 14 Å of vacuum between its images, keeping its symmetry, and wasn't tested for distortions or unstable vibrations. Its cell is converged to about 0.3% by its stress, with any steps made between relaxations in fixed cells.", "The space group and the ground state are the bulk crystal's, as are the sizes of the errors in the later notes, though their warnings about the method hold for the layer too.", "The remaining notes are on the crystal's structure and ground state.", "r²SCAN+rVV10 can give a metal moments that are too large, or that the real one lacks, and can choose the wrong order."], "caution": "Some of these results are doubtful; see the notes after them.", "values": {"exfoliation_energy_meV_per_Å2": 25.9, "exfoliation_energy_meV_per_atom": 39, "exfoliation_energy_from_a_better_stacking_meV_per_Å2": 28.6, "layer_band_gap_eV": 0.0, "layer_states_at_fermi_level_per_eV_per_atom": 0.49, "layer_work_function_eV": 6.21, "layer_magnetic_order": "ferromagnetic", "layer_net_moment_μB_per_formula_unit": 0.77, "layer_thickness_between_outermost_nuclei_Å": 9.4, "layer_strain_when_freed_percent": 0.0, "layer_spacing_in_the_crystal_Å": 12.42, "shortest_contact_between_layers_Å": 3.58}, "structure": {"free_layer": {"layer_group_in_its_standard_setting": "p-31m", "cell": {"a": 5.77, "b": 5.77, "gamma": 120.0}, "columns": ["element", "x", "y", "height_Å", "moment_within_its_sphere_μB"], "atoms": [["Nb", 0.0, 0.0, -3.16, -0.04], ["Nb", 0.3333, 0.6667, -3.145, -0.04], ["Nb", 0.6667, 0.3333, -3.145, -0.04], ["Nb", 0.0, 0.0, 0.0, 0.78], ["Nb", 0.3333, 0.6667, 3.145, -0.04], ["Nb", 0.6667, 0.3333, 3.145, -0.04], ["Nb", 0.0, 0.0, 3.16, -0.04], ["S", 0.0, 0.3341, -4.699, 0.0], ["S", 0.3341, 0.0, -4.699, 0.0], ["S", 0.6659, 0.6659, -4.699, 0.0], ["S", 0.0, 0.3342, -1.559, -0.01], ["S", 0.3342, 0.0, -1.559, -0.01], ["S", 0.6658, 0.6658, -1.559, -0.01], ["S", 0.0, 0.6658, 1.559, -0.01], ["S", 0.3342, 0.3342, 1.559, -0.01], ["S", 0.6658, 0.0, 1.559, -0.01], ["S", 0.0, 0.6659, 4.699, 0.0], ["S", 0.3341, 0.3341, 4.699, 0.0], ["S", 0.6659, 0.0, 4.699, 0.0]], "relaxed_in": "r²SCAN+rVV10"}, "bulk_crystal": {"cell": {"a": 5.77, "b": 9.993, "c": 12.564, "beta": 98.79}, "sites": [["Nb", "2a", 0, 0, 0], ["Nb", "4i", 0.0848, 0, 0.255], ["Nb", "8j", 0.0845, 0.3333, 0.2535], ["S", "4i", 0.2082, 0, 0.6215], ["S", "4i", 0.2923, 0, 0.8744], ["S", "8j", 0.209, 0.167, 0.1256], ["S", "8j", 0.2067, 0.3329, 0.6216]], "relaxed_in": "r²SCAN+rVV10", "starting_structure": "a guess, made by putting other elements into another crystal's structure, and relaxing or resizing it with learned potentials"}}, "ground_state": {"method": "r²SCAN+rVV10", "program": "dft", "energy_above_hull_meV_per_atom": 18, "magnetic_order": "antiferromagnetic", "kind_of_order_is_decided_in_this_method": false}, "notes_on_the_results": {"notes": ["By an estimate from runs of rigid layers, the crystal would gain 2.6 meV/Å² by sliding its layers to another stacking.", "The remaining notes are on the crystal's structure and ground state.", "The magnetic order is undecided, since the lowest states are too close to rank with confidence."]}, "run_times": {"this_property": ["r²SCAN+rVV10 single point, 6 runs (spin-polarised): from 15 s (19 atoms, 100 k-points, cell with vacuum) to 5.5 min (38 atoms, 300 k-points) on 16 vCPUs (AMD EPYC), summing to 17 min.", "r²SCAN+rVV10 relaxation in a fixed cell, 2 runs (19 atoms, 100 k-points, spin-polarised, cell with vacuum, 4 steps): 21 to 48 s each on 16 vCPUs (AMD EPYC).", "r²SCAN+rVV10 single point, 4 runs (38 atoms, 300 k-points, spin-polarised): 46 to 66 min each on 16 vCPUs (AMD EPYC), summing to 3.9 h.", "r²SCAN+rVV10 single point with band energies (19 atoms, 100 k-points, bands at 60 k-points, spin-polarised, cell with vacuum): 26 s on 16 vCPUs (AMD EPYC).", "Together these used 68 vCPU-hours."]}}